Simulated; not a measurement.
{"formula": "Cs2TlUCl6", "space_group": "Pmmn", "property": "electric field gradients and quadrupole couplings", "method": {"name": "r²SCAN+U (U = 1 eV on uranium)", "program": "dft", "known_error": "In our tests on 74 crystals, none a known magnet or with a U, 83 quadrupole couplings lay typically 10% from the measured ones, but small ones can be far off, and in four salts with nearly degenerate d orbitals Fe's Mössbauer splittings were mostly 1.6 to 3 times too large."}, "notes": ["The gradients are for atoms at rest. Vzz is the tensor's principal value of largest size. A coupling is the size of eQVzz/h, for the isotope's tabulated quadrupole moment Q (Stone, IAEA, INDC(NDS)-0833, 2021). A site's number counts its element's sites in the structure's order.", "Spin–orbit coupling is left out, which can move the gradients at and beside Tl and U. In our tests it moved some heavy elements' by next to nothing, and Bi's in Bi₂Se₃ by over half.", "We haven't compared a gradient at Tl with measurement, so the known error doesn't cover it.", "The gradients are those of the magnetic state, whose order, uneven filling of the orbitals or slight distortion can give a site a gradient or an asymmetry that the structure's symmetry forbids. Where it makes a site's atoms differ, the largest is given. An NQR line leaves out the hyperfine field of that order, which would split it.", "The remaining notes are on the crystal's structure and ground state.", "The ground state's moments on uranium are the spins alone, without the orbital moments that spin–orbit coupling brings. The real moments on uranium, and their order, may be quite different, or they may vanish.", "In our tests on UO₂, CeO₂ and CeF₃, the gap in r²SCAN+U was about 1 to 3 eV too narrow (against the measured gaps in Chen and Kaltsoyannis, J. Phys. Chem. C 126, 11426, 2022; Lukens et al., Chemical Science, 2023; and Itoh et al., Journal of Luminescence, 2009).", "With spin–orbit coupling a gap in r²SCAN+U is usually too narrow, so it needn't be nearer the real one than the gap without.", "r²SCAN+U can choose the wrong magnetic order, or give one to a crystal that really has none."], "caution": "Some of these results are doubtful; see the notes after them.", "structure": {"origin_choice": 2, "cell": {"a": 7.881, "b": 11.539, "c": 8.75}, "sites": [["Cs", "4e", 0.25, 0.0296, 0.196], ["Tl", "2a", 0.25, 0.25, 0.7092], ["U", "2b", 0.25, 0.75, 0.7865], ["Cl", "4e", 0.25, 0.5112, 0.7974], ["Cl", "4f", 0.0125, 0.25, 0.4191], ["Cl", "4f", 0.5086, 0.25, 0.9825]], "relaxed_in": "r²SCAN+U (U = 1 eV on uranium)", "starting_structure": "a calculated one from the Alexandria database"}, "values": {"sites": {"Cs": {"Vzz_1e21_V_per_m2": -3.01, "asymmetry": 0.67, "isotope": "133Cs", "quadrupole_coupling_size_MHz": 0.249, "highest_NQR_line_MHz": 0.051}, "Tl": {"Vzz_1e21_V_per_m2": 4.51, "asymmetry": 0.8}, "U": {"Vzz_1e21_V_per_m2": null}, "Cl1": {"Vzz_1e21_V_per_m2": 3.04, "asymmetry": 0.32, "Vzz_axis": "towards a neighbouring U", "isotope": "35Cl", "quadrupole_coupling_size_MHz": 6.0, "highest_NQR_line_MHz": 3.05}, "Cl2": {"Vzz_1e21_V_per_m2": 2.9, "asymmetry": 0.1, "Vzz_axis": "towards a neighbouring U", "isotope": "35Cl", "quadrupole_coupling_size_MHz": 5.74, "highest_NQR_line_MHz": 2.87}, "Cl3": {"Vzz_1e21_V_per_m2": 3.18, "asymmetry": 0.05, "Vzz_axis": "towards a neighbouring U", "isotope": "35Cl", "quadrupole_coupling_size_MHz": 6.29, "highest_NQR_line_MHz": 3.15}}}, "ground_state": {"method": "r²SCAN+U", "program": "dft", "energy_above_hull_meV_per_atom": 31, "magnetic_order": "ferromagnetic", "kind_of_order_is_decided_in_this_method": false}, "notes_on_the_results": {"notes": ["In 10²¹ V/m², Vzz comes out as −3.76 (asymmetry 0.81) at U. That isn't given as a value, since the f shell may be partly filled, and this calculation can't be relied on for which of its orbitals are filled.", "By Löwdin's projections, Cl1's p orbital along the axis of Vzz holds 1.75 electrons, and the two across it 1.85 each on average; Cl2's p orbital along the axis of Vzz holds 1.76 electrons, and the two across it 1.86 each on average; Cl3's p orbital along the axis of Vzz holds 1.76 electrons, and the two across it 1.85 each on average. These counts move charge from anions to cations, so they compare only between sites with like neighbours, and to about 0.03 electron. In our tests an imbalance of under 0.2 electron followed the gradient poorly.", "Where the asymmetry is near 1, Vzz's sign and axis say little.", "The remaining notes are on the crystal's structure and ground state.", "The magnetic order is undecided, since the lowest states are too close to rank with confidence. The spins lie 7.9 Å or more apart and hardly couple, so they would be paramagnetic at all but the lowest temperatures.", "The electrons with a U may settle in several states, and this is the lowest that a search found in this cell."]}, "run_times": {"this_property": ["r²SCAN+U single point with electric field gradients (20 atoms, 72 k-points, spin-polarised): 85 s on 16 vCPUs (Intel Xeon).", "r²SCAN+U single point (20 atoms, 72 k-points, spin-polarised): 86 s on 16 vCPUs (Intel Xeon).", "Together these used 46 vCPU-minutes."]}}